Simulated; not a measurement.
{"title": "A matched pair for the selective deposition of Ru: Ru(EtCp)(NC₄H₄), with BuSH as the inhibitor, on Ru(0001) and on SiOCH", "precursor": "Ru(EtCp)(NC₄H₄) [(ethylcyclopentadienyl)(pyrrolyl)ruthenium]", "inhibitor": "BuSH [butanethiol]", "co-reactant": "H₂ [hydrogen]", "series": ["Selective deposition: each precursor, after BuSH [butanethiol], on two surfaces. The first is bare Ru(0001), and the second is methylated amorphous SiO₂ (a model of SiOCH), with 2.8 Si–CH₃ and 1.4 OH per nm²", "Selective deposition: Ru(EtCp)(NC₄H₄) [(ethylcyclopentadienyl)(pyrrolyl)ruthenium], after each inhibitor, on two surfaces. The first is bare Ru(0001), and the second is methylated amorphous SiO₂ (a model of SiOCH), with 2.8 Si–CH₃ and 1.4 OH per nm²"], "method": "Plane-wave PAW DFT, on periodic slabs. Learned potentials quenched any glass and proposed the poses and paths, and r²SCAN+rVV10 refined the lowest, so it gives the structures, bond lengths and charges. The other functionals' energies are single points on those structures, with hybrids only where the slab has a gap. A lower pose or path may exist, and only a few sorts of first reaction were searched. On a layer those were up to three sorts at what is left of the surface, and one attack on the inhibitor.", "known_errors": "Such calculations failed our test of whether they predict a measured selectivity. A kinetic rule, which we fixed beforehand, turned their energies into a call of growth on one surface, on the other, or with no selectivity. It was right for 22 of 50 published cases (44%), where always saying “no selectivity” is right for 25. Of the 25 selective cases it got 6 and had 3 backwards, and it called 9 of the other 25 selective. Where all the functionals agreed it was right for 19 of 38. On 24 further cases it got 11, as does that same guess. This tests the slabs, the energies and that rule together, and says nothing of any one energy's accuracy. The simpler comparisons of rates that are given here weren't tested themselves, and neither they nor the methods' agreement should be read as a forecast of whether or where a film grows. Each surface is one small, ideal patch, which is taken to stay as it is. A rate is that of the most reactive site that was found, however scarce, so a face with few such sites can seem as reactive as one with many. Steps, grain boundaries, dirt, later reactions, the precursor's decomposition in the gas and the growth of nuclei are left out, so a ratio of first steps' rates isn't a film's selectivity. This method's transition states missed our check against measurements: r²SCAN+rVV10 put 18 of 19, mostly of small molecules on silicon and metals, lower against the gas than experiments do, and was off by 0.38 eV on average (76% of their mean size, or 3.7 decades in a rate at 250 °C), and rev-vdW-DF2 by 0.30 eV (59%). A second check judged r²SCAN+rVV10's mean errors by pass marks that we fixed beforehand. Its measurements are mostly of small molecules, and its desorptions mostly of weakly bound ones, near 200 K. The 55 free-energy barriers to desorption from metals were 22% off, mostly too high, which passes, but is no better than guessing one value for all (rev-vdW-DF2 was 30% off, mostly too low, and misses). Without Au and Ag r²SCAN+rVV10's error is 32%, which would miss. The 31 on bare oxides and graphite were 18% off, which passes (rev-vdW-DF2 was 29% off, and misses). The 20 prefactors of desorption were 1.5 decades off, mostly too high, which only just passes, but is no better than guessing one value for all. The 16 free-energy barriers to a first reaction on metals were 26% off, mostly too low, which misses (rev-vdW-DF2 was 26% off, mostly too low, and misses). The 14 free-energy barriers to a layer's decomposition on metals were 51% off, mostly too high, which misses, and is no better than guessing one value for all (rev-vdW-DF2 was 50% off, and misses). The worst was four times too high, in a perfect layer that left its fragments no free site, and 3 more layers gave no value. The 10 chances that a precursor reacts at a collision were 4.2 decades off, too high in 8, which misses, and is no better than guessing one value for all (rev-vdW-DF2 was 4.0 decades off, too high in 8, and misses). About half of those references are our estimates from the dose that saturates a face, whereas the calculation is for its best site. The 12 chances that H₂ or CH₄ reacts at a collision with a metal were 1.6 decades off, too high in 12, which passes (rev-vdW-DF2 was 1.0 decades off, too high in 10, and passes). The 43 full layers' densities were 27% off, which misses. On metals the outcome was right for 42 of 43 molecules that react on heating, and 18 of 27 that leave whole, which misses. Another 5 of its slowest cases hadn't ended. No rate was checked for a precursor of Mo, Ru or Hf, on a native oxide, or for any precursor on a layer. The SiOCH slab may not be in its lowest form. ", "definitions": "Energies are electronic ones, in eV, with no zero-point term. A binding energy, a top and a reaction energy count from the surface and the molecule apart, and are negative where they lie lower. A reaction's top is its highest saddle, or what stands in for one, and its products may lie higher still. Its barrier is that top above the whole molecule's bound state, as it's given. No barrier was searched between that state and the gas or a path's start, so the desorption barrier is taken as the binding's size. A reaction's values are those of the site where its path was followed, and its product may lie lower at another. A table of the fastest reaction's rates takes each method's own fastest at each temperature. But on a layer each reaction's way in from the gas was followed too, and gives the top where it's the harder step. A layer's loss counts from the intact layer, with any co-reactant apart. It's that of one of the better-held molecules, so a weaker one may go sooner, and the last ones later. A method that has no value for it is given r²SCAN+rVV10's in the fates. Those and the uptakes are a freshly dosed layer's, before any co-reactant. A star marks what is bound to the surface, and ·H a molecule or ligand that has taken up a hydrogen.", "rates": {"about": "Rates are by transition-state theory, from each named method's energies on r²SCAN+rVV10's structures, with a value for each temperature. The spread is the range of the methods' logarithms. rev-vdW-DF2 and optB88-vdW are close kin, so their agreement shows little. Gases are ideal, with their translation, rigid rotation, symmetry number and spin. Calculated vibrations are r²SCAN+rVV10's harmonic ones, of the whole molecule and of the surface's light atoms that it engages. A small imaginary one counts as real, and any under 50 cm⁻¹ is raised to that. Estimated vibrations come from a rule of ours, which turns a gas's rigid motions into soft vibrations and is fitted to calculated ones, so their prefactors are only typical ones. On 919 calculated states, most of them outside that fit, it misses the free energy's thermal part by 12% on average (about 13-fold in a rate at 280 °C), and by far more with bulky ligands, so it's shifted to match a like calculated state where there is one. For a bulky precursor that is bonded or reacting on an insulator's layer, that shift instead comes from fits of ours to how tightly its structure is held, made on about 4,000 calculated states. With each face left out in turn, they miss those states' thermal part by 5% on average (about threefold in a rate at 250 °C). They're less sure in the most crowded states, and at a top that is no saddle. On a conductor's layer the same fits are used, and are less sure, since they were made on insulators. They're corrected there by half of their mean miss on the clean face, for that precursor or else for others. Every site is taken to cover 0.2 nm², to match the calculated one, to ignore its neighbours and to trap each molecule that strikes it while it's empty. Desorption follows from that by detailed balance. “At once” marks a constant over kT/h, about 10¹³ s⁻¹, where this theory fails and no spread is given. A reaction's rate is how fast an unreacted site is converted for good, if that were its only reaction. A product can fall back until its by-product leaves, or until a further step uses it up, which is assumed to take a second. Only the time that a site spends unreacted is counted, so a rate can exceed that step's. A layer's group that leaves as a molecule counts as lost only once it's in the gas. An H atom that splits off an arriving molecule on a metal is assumed not to return. The rate includes the wait for a molecule, so it can't exceed the collisions, and methods that all reach that limit may still differ on the barrier. Tunnelling, other conformers and a weakly bound molecule's free gliding are left out, so the spread isn't the whole error. These are single steps on an ideal face, and not rates of growth.", "celsius": [150, 250, 350], "pressures_Pa": {"precursor": 10, "inhibitor": 100, "co-reactant": 100}}, "surfaces": {"Ru(0001)": {"is": "bare Ru(0001)", "work_function_eV": {"r²SCAN+rVV10": 5.15}}, "SiOCH": {"is": "methylated amorphous SiO₂ (a model of SiOCH), with 2.8 Si–CH₃ and 1.4 OH per nm²", "note": "This is one patch of 1.5 nm² of one glass, whose sites differ from each other and from other patches'. It has strained small rings, and hollows about 5 Å deep. Its methyls are all on top, where a real low-k film also has them inside, and often pores.", "slab's_band_edges_from_the_vacuum_eV": {"r²SCAN+rVV10": {"highest_filled": -7.73, "lowest_empty": -1.43}, "HSE06-D3(BJ)": {"highest_filled": -8.57, "lowest_empty": -1.24}}}}, "precursor_on_the_clean_surfaces": {"Ru(0001)": {"cell": "1.01 nm², 64 atoms before the gas, 3×3 k-points and 510 eV", "doubts": ["Some of these results are doubtful; see the notes after them."], "whole_molecule": {"held_by": "3 bonds between its Ru and the face's Ru, 1 bond between its N and the face's Ru and 4 bonds between its C and the face's Ru", "shortest_distances_Å": {"its Ru to the face's Ru": 2.59, "its N to the face's Ru": 2.06, "its C to the face's Ru": 2.23}, "its_most_stretched_bond": "Ru–C, by 99%", "bader_charge_of_the_bound_molecule_e": -0.42, "binding_energy_eV": {"r²SCAN+rVV10": -4.36, "rev-vdW-DF2": -3.93, "optB88-vdW": -3.88, "spread": "0.48 eV (11%)"}, "vibrations": "calculated", "desorption": {"log10_prefactor_per_second_at_250_C": 18.6, "log10_rate_constant_per_second": {"r²SCAN+rVV10": [-33.1, -23.2, -16.5], "rev-vdW-DF2": [-28.1, -19.1, -13.1], "optB88-vdW": [-27.4, -18.6, -12.6], "spread": [5.7, 4.6, 3.9]}}}, "fastest_reaction_by_r²SCAN+rVV10_at_250_C": {"equation": "Ru(EtCp)(NC₄H₄) → C₁₁H₁₂NRu* + H*, by C–H scission", "doubts": ["Some of these results are doubtful; see the notes after them."], "sort": "scission of one of its C–H bonds", "lengths_at_its_top_Å": {"C–H, parting": 1.48}, "bader_charge_of_the_gas's_atoms_at_its_end_e": -0.92, "reaction_energy_eV": {"r²SCAN+rVV10": -4.1, "rev-vdW-DF2": -3.65, "optB88-vdW": -3.49, "spread": "0.61 eV (15%)"}, "vibrations": "calculated and estimated", "log10_prefactor_per_second_at_250_C": 13.3, "notes_on_the_results": {"doubts": ["By r²SCAN+rVV10 at 250 °C its H could return within a second, so its rate holds only if that H is carried off.", "On its path the molecule comes near its periodic image, so the values include that contact."]}}, "other_reactions": [{"equation": "Ru(EtCp)(NC₄H₄) → Ru(EtCp)* + NC₄H₄*", "doubts": ["Some of these results are doubtful; see the notes after them."], "r²SCAN+rVV10": {"reaction_energy_eV": -3.98}, "notes_on_the_results": {"doubts": ["At 250 °C its product mostly falls back.", "One of its bonds parts where no saddle was located, so its saddle is that of another stage.", "On its path the molecule comes near its periodic image, so the values include that contact."]}}], "notes_on_the_results": {"doubts": ["The bound molecule comes within 2.4 Å of its periodic image, so its energy includes that contact.", "The bound molecule has a bond far longer than in the gas (Ru–C, by 99%), so it's only loosely called whole. Its binding, and the barriers that count from it, are those of a molecule that has already opened or partly come apart."]}}, "SiOCH": {"cell": "1.45 nm², 109 atoms before the gas, 1×1 k-points and 540 eV", "whole_molecule": {"held_by": "1 hydrogen bond between its N and the face's H", "shortest_distances_Å": {"its N to the face's H": 1.65}, "bader_charge_of_the_bound_molecule_e": 0.07, "binding_energy_eV": {"r²SCAN+rVV10": -1.06, "rev-vdW-DF2": -1.01, "optB88-vdW": -1.28, "HSE06-D3(BJ)": -1.19, "ωB97M-V": -1.08, "spread": "0.27 eV (25%)"}, "vibrations": "calculated", "desorption": {"log10_prefactor_per_second_at_250_C": 18.4, "log10_rate_constant_per_second": {"r²SCAN+rVV10": [7.0, 9.2, 10.6], "rev-vdW-DF2": [7.5, 9.6, 11.0], "optB88-vdW": [4.3, 7.0, 8.9], "HSE06-D3(BJ)": [5.3, 7.8, 9.5], "ωB97M-V": [6.7, 8.9, 10.4], "spread": [3.2, 2.6, 2.1]}}}, "fastest_reaction_by_r²SCAN+rVV10_at_250_C": {"equation": "O–H* + Ru(EtCp)(NC₄H₄) → O–Ru(EtCp)* + pyrrole", "doubts": ["Some of these results are doubtful; see the notes after them."], "sort": "exchange of its NC₄H₄ with the face's O–H", "lengths_at_its_top_Å": {"O–H, parting": 1.63, "H–N, forming": 1.06, "Ru–O, forming": 2.59}, "reaction_energy_with_the_by_product_in_the_gas_eV": {"r²SCAN+rVV10": 1.07, "rev-vdW-DF2": 0.98, "optB88-vdW": 0.75, "HSE06-D3(BJ)": 1.01, "ωB97M-V": 1.13, "spread": "0.38 eV (36%)"}, "the_same_with_the_product_settled_to_a_lower_form_which_the_rates_do_not_use_eV": {"r²SCAN+rVV10": 0.97, "rev-vdW-DF2": 0.88, "optB88-vdW": 0.6, "HSE06-D3(BJ)": 0.91, "ωB97M-V": 1.03, "spread": "0.43 eV (44%)"}, "desorption_barrier_of_the_by_product_eV": {"r²SCAN+rVV10": 1.31, "rev-vdW-DF2": 1.18, "optB88-vdW": 1.32, "HSE06-D3(BJ)": 1.19, "ωB97M-V": 1.22, "spread": "0.14 eV (11%)"}, "vibrations": "calculated", "log10_prefactor_per_second_at_250_C": 12.3, "notes_on_the_results": {"doubts": ["Its rate has the by-product leave before the product takes its settled form. If the two go together, the reaction may last more readily than its rate says, by up to 1.0 decades in r²SCAN+rVV10 at 250 °C."]}}, "other_reactions": [{"equation": "O–H* + Ru(EtCp)(NC₄H₄) → O–Ru(NC₄H₄)* + EtCpH", "r²SCAN+rVV10": {"reaction_energy_with_the_by_product_in_the_gas_eV": 2.3}, "notes_on_the_results": {"doubts": ["A path with a saddle 0.12 eV lower was passed over, for its poorer product or its other stages."]}}]}}, "inhibitor_on_the_clean_surfaces": {"Ru(0001)": {"cell": "1.01 nm², 64 atoms before the gas, 3×3 k-points and 510 eV", "whole_molecule": {"held_by": "2 bonds between its S and the face's Ru", "shortest_distances_Å": {"its S to the face's Ru": 2.3}, "bader_charge_of_the_bound_molecule_e": -0.01, "binding_energy_eV": {"r²SCAN+rVV10": -2.08, "rev-vdW-DF2": -1.77, "optB88-vdW": -1.71, "spread": "0.37 eV (18%)"}, "vibrations": "calculated", "desorption": {"log10_prefactor_per_second_at_250_C": 18.3, "log10_rate_constant_per_second": {"r²SCAN+rVV10": [-5.8, -1.2, 1.9], "rev-vdW-DF2": [-2.1, 1.8, 4.5], "optB88-vdW": [-1.4, 2.4, 4.9], "spread": [4.4, 3.6, 3.0]}}}, "fastest_reaction_by_r²SCAN+rVV10_at_250_C": {"equation": "BuSH → SBu* + H*, by S–H scission", "sort": "scission of its S–H bond", "lengths_at_its_top_Å": {"S–H, parting": 1.4}, "bader_charge_of_the_gas's_atoms_at_its_end_e": -0.54, "reaction_energy_eV": {"r²SCAN+rVV10": -3.55, "rev-vdW-DF2": -3.14, "optB88-vdW": -3.02, "spread": "0.53 eV (15%)"}, "vibrations": "calculated", "log10_prefactor_per_second_at_250_C": 12.3}, "other_reactions": [{"equation": "BuSH → C₄H₉S* + H*, by C–H scission", "doubts": ["Some of these results are doubtful; see the notes after them."], "r²SCAN+rVV10": {"reaction_energy_eV": -2.51}, "notes_on_the_results": {"doubts": ["Its reaction energy is that of a lower form of the product, to which no way was calculated."]}}]}, "SiOCH": {"cell": "1.45 nm², 109 atoms before the gas, 1×1 k-points and 540 eV", "whole_molecule": {"held_by": "1 hydrogen bond between its S and the face's H and 1 hydrogen bond between its H and the face's O", "shortest_distances_Å": {"its S to the face's H": 2.22, "its H to the face's O": 2.27}, "bader_charge_of_the_bound_molecule_e": 0.06, "binding_energy_eV": {"r²SCAN+rVV10": -0.76, "rev-vdW-DF2": -0.75, "optB88-vdW": -0.96, "HSE06-D3(BJ)": -0.87, "ωB97M-V": -0.77, "spread": "0.21 eV (28%)"}, "vibrations": "calculated", "desorption": {"log10_prefactor_per_second_at_250_C": 16.9, "log10_rate_constant_per_second": {"r²SCAN+rVV10": [9.3, 10.8, 11.7], "rev-vdW-DF2": [9.4, 10.8, 11.8], "optB88-vdW": [6.8, 8.8, 10.1], "HSE06-D3(BJ)": [7.9, 9.6, 10.8], "ωB97M-V": [9.1, 10.6, 11.6], "spread": [2.6, 2.0, 1.7]}}}, "fastest_reaction_by_r²SCAN+rVV10_at_250_C": {"equation": "OH* + BuSH → SBu* + H₂O", "sort": "condensation of its S–H with the face's O–H group", "lengths_at_its_top_Å": {"S–H, parting": 1.76, "Si–O, parting": 1.8, "H–O, forming": 1.11, "Si–S, forming": 2.4}, "reaction_energy_with_the_by_product_in_the_gas_eV": {"r²SCAN+rVV10": 0.29, "rev-vdW-DF2": 0.25, "optB88-vdW": 0.14, "HSE06-D3(BJ)": 0.13, "ωB97M-V": 0.24, "spread": "0.16 eV (55%)"}, "desorption_barrier_of_the_by_product_eV": {"r²SCAN+rVV10": 0.32, "rev-vdW-DF2": 0.26, "optB88-vdW": 0.31, "HSE06-D3(BJ)": 0.26, "ωB97M-V": 0.28, "spread": "0.06 eV (19%)"}, "vibrations": "calculated and estimated", "log10_prefactor_per_second_at_250_C": 11.5}, "other_reactions": [{"equation": "BuSH → SBu* + H*, by S–H scission, opening one of the face's Si–O bonds", "r²SCAN+rVV10": {"reaction_energy_eV": -0.4}, "notes_on_the_results": {"doubts": ["At 250 °C its product mostly falls back."]}}]}}, "inhibitor_layers": {"Ru(0001)": {"form": "a layer of C₄H₉S from BuSH, held by S–Ru bonds (BuSH → C₄H₉S* + ½ H₂)", "molecules_in_the_cell": 9, "molecules_per_nm2": 5.7, "height_Å": 7.7, "bonds_to_the_face": {"S–Ru": {"for_each_molecule": 2.8, "mean_Å": 2.37}}, "share_of_the_face_hidden_from_above": 0.99, "widest_opening_from_above_Å": 0.2, "widest_opening_with_one_missing_Å": 2.3, "energy_of_adding_the_first_eV": {"r²SCAN+rVV10": -2.93, "rev-vdW-DF2": -2.64, "optB88-vdW": -2.6, "spread": "0.33 eV (11%)"}, "loss_by_heat": {"equation": "C₄H₉S* → C₄H₉* + S*", "doubts": ["Some of these results are doubtful; see the notes after them."], "reaction_energy_eV": {"r²SCAN+rVV10": 0.16, "rev-vdW-DF2": 0.11, "optB88-vdW": 0.09, "spread": "0.07 eV (44%)"}, "vibrations": "calculated and estimated", "log10_rate_of_crossing_its_top_per_molecule_per_second": {"r²SCAN+rVV10": [4.7, 6.3, 7.4], "rev-vdW-DF2": [5.4, 6.8, 7.8], "optB88-vdW": [5.0, 6.5, 7.6], "spread": [0.7, 0.5, 0.4]}, "notes_on_the_results": {"doubts": ["By r²SCAN+rVV10 at 250 °C its product mostly falls back, so its rate of crossing is an upper limit on its decomposing by this path.", "In C₄H₉S* → C₄H₉* + S* nothing was followed to the gas. Its products were reached by no joined path, and may still lie far above their lowest places. So the molecule may decompose nearly as fast as it crosses that top.", "Its reaction energy is that of a lower form of the product, to which no way was calculated.", "The layer is crowded, in that its weakest molecule gains 1.0 eV less than a lone one in r²SCAN+rVV10. Any one molecule's loss can relieve that, so a fast loss may only thin the layer.", "Some states of C₄H₉S* → C₄H₈ + SH* were found at another of the layer's molecules than its first path, so the atoms that are listed for those may be a bystander's."]}}, "loss_by_H₂": {"equation": "C₄H₉S* + H₂ → BuSH + H*", "doubts": ["Some of these results are doubtful; see the notes after them."], "note": "In r²SCAN+rVV10 its top is crossed far faster than this, and the rate is set by the escape of what leaves.", "reaction_energy_with_the_by_product_adsorbed_eV": {"r²SCAN+rVV10": 0.46, "rev-vdW-DF2": 0.58, "optB88-vdW": 0.65, "spread": "0.19 eV (41%)"}, "reaction_energy_with_the_by_product_in_the_gas_eV": {"r²SCAN+rVV10": 1.57, "rev-vdW-DF2": 1.49, "optB88-vdW": 1.74, "spread": "0.25 eV (16%)"}, "vibrations": "calculated", "log10_rate_per_molecule_per_second": {"r²SCAN+rVV10": [-9.5, -5.2, -2.9], "rev-vdW-DF2": [-7.8, -4.5, -2.4], "optB88-vdW": [-10.8, -6.9, -4.3], "spread": [3.0, 2.4, 1.9]}, "notes_on_the_results": {"doubts": ["Another proposed path, which might be lower, came to nothing in DFT.", "A stretch of its way has no located saddle, and a higher one may lie there.", "Its saddle is very loose, or another motion's.", "This is of H₂'s binding. No bound state of the whole molecule was found.", "The layer is crowded, in that its weakest molecule gains 1.0 eV less than a lone one in r²SCAN+rVV10. Any one molecule's loss can relieve that, so a fast loss may only thin the layer."]}}}, "SiOCH": {"no_layer": "No layer was built, since by r²SCAN+rVV10 the whole molecule leaves within a second even at 100 °C, and no reaction that was found would leave a lasting product within an hour at 1 kPa and up to 400 °C."}}, "precursor_on_a_full_layer": {"Ru(0001)": {"note": "These take the layer as given, though r²SCAN+rVV10 doesn't show it to stay at 150 or 250 or 350 °C.", "whole_molecule": {"held_by": "no bond or hydrogen bond, going by distances", "shortest_distances_Å": {"its H to an inhibitor's H": 2.17}, "height_of_its_Ru_above_the_undisturbed_layer's_highest_heavy_atom_Å": 3.4, "bader_charge_of_the_bound_molecule_e": 0.01, "binding_energy_eV": {"r²SCAN+rVV10": -0.51, "rev-vdW-DF2": -0.44, "optB88-vdW": -0.69, "spread": "0.25 eV (49%)"}, "vibrations": "estimated", "desorption": {"log10_rate_constant_per_second": {"r²SCAN+rVV10": ["at once", "at once", "at once"], "rev-vdW-DF2": ["at once", "at once", "at once"], "optB88-vdW": [11.1, 12.4, "at once"]}}}}}, "precursor_on_a_layer_with_one_molecule_missing": {"Ru(0001)": {"note": "These take the layer as given, though r²SCAN+rVV10 doesn't show it to stay at 150 or 250 or 350 °C.", "whole_molecule": {"held_by": "no bond or hydrogen bond, going by distances", "shortest_distances_Å": {"its N to an inhibitor's H": 2.63}, "height_of_its_Ru_above_the_undisturbed_layer's_highest_heavy_atom_Å": 1.2, "bader_charge_of_the_bound_molecule_e": 0.01, "binding_energy_eV": {"r²SCAN+rVV10": -0.64, "rev-vdW-DF2": -0.57, "optB88-vdW": -0.88, "spread": "0.31 eV (48%)"}, "vibrations": "estimated", "desorption": {"log10_prefactor_per_second_at_250_C": 18.0, "log10_rate_constant_per_second": {"r²SCAN+rVV10": [11.6, 12.8, "at once"], "rev-vdW-DF2": [12.5, "at once", "at once"], "optB88-vdW": [8.8, 10.6, 11.8], "spread": [3.7, null, null]}}}, "fastest_reaction_by_r²SCAN+rVV10_at_250_C": {"equation": "Ru(EtCp)(NC₄H₄) → C₁₁H₁₂NRu* + H*, by C–H scission", "doubts": ["Some of these results are doubtful; see the notes after them."], "sort": "scission of one of its C–H bonds", "lengths_at_its_top_Å": {"C–H, parting": 1.59}, "reaction_energy_eV": {"r²SCAN+rVV10": -0.35, "rev-vdW-DF2": 0.0, "optB88-vdW": -0.24, "spread": "0.35 eV (100%)"}, "vibrations": "estimated", "log10_prefactor_per_second_at_250_C": 11.5, "notes_on_the_results": {"doubts": ["By r²SCAN+rVV10 at 250 °C its H could return within a second, so its rate holds only if that H is carried off.", "Its saddle wasn't followed down to the reactants and the products."]}}, "other_reactions": [{"equation": "Ru(EtCp)(NC₄H₄) → Ru(EtCp)* + NC₄H₄*", "doubts": ["Some of these results are doubtful; see the notes after them."], "r²SCAN+rVV10": {"reaction_energy_eV": 0.47}, "notes_on_the_results": {"doubts": ["Its saddle wasn't followed down to the reactants and the products.", "The search moved inhibitors by up to 3.4 Å across the face, and the energies include that. No barrier to those moves was calculated, so the layer may block more than this shows."]}}]}}, "comparison": {"about": "These are calculated steps on ideal slabs, and no forecast of whether or where a film grows, even where the methods agree. A rule that we built on such steps called 22 of 50 published cases of selective deposition rightly (44%), where always saying “no selectivity” gets 25. What follows comes from the same states as the rates above. The precursor's uptake is how often an empty site gains it for at least a second. Where the bound molecule stays that long, every collision is assumed to count, less any that a calculated saddle before that state turns back. Otherwise it's the collisions times the chance of its likeliest reaction that leaves its central atom there. It has a range where a product can fall back or carry that atom off, or where the whole molecule, if it ignored its neighbours, would fill most sites but leaves within a second, as the further step that uses that state up takes a second or no time. Where r²SCAN+rVV10 has a by-product leave within that second, its calculated exit is the further step, and gives no range. By our own criterion the inhibitor stays where a lone molecule takes the layer's form within 100 s at 100 Pa, and then can't return to the gas within a second. A form that loses an H to a metal, or an acidic one to a bare metallic nitride's N or a metal's adsorbed O (whose hop to the metal is assumed), stays instead unless it's over 0.2 eV uphill in free energy, with that H adsorbed or gone as H₂ at 0.1 Pa, and always where we lack the H's energy. The layer is then taken to be complete, unless heat removes one of its molecules, or takes one over the top of a scission on a metal (other than a β hydrogen's), within a second, which may only thin it, and the precursor then has no rate. Nor has it where a form that wouldn't last crosses such a top, or loses one of two fragments other than H, sooner than it returns to the gas. Otherwise, where no form stays the surface is taken to be clean, though a few molecules may still break there, and where only another form does, whose layer wasn't calculated, the precursor has no rate. A layer is full by our own cut-off on what a further molecule gains, and a missing molecule's site is as it was before the inhibitor came. Further bonds, cross-links and reactions of a molecule's leftover ligands are left out, and only a few sorts of loss were searched. A form that has given off a by-product is assumed not to return, though on a hydroxylated oxide it might, by taking a neighbouring OH's proton.", "the_inhibitor's_fate": {"Ru(0001)": {"r²SCAN+rVV10": ["thins or decomposes", "thins or decomposes", "thins or decomposes"], "rev-vdW-DF2": ["thins or decomposes", "thins or decomposes", "thins or decomposes"], "optB88-vdW": ["thins or decomposes", "thins or decomposes", "thins or decomposes"]}, "SiOCH": {"r²SCAN+rVV10": ["reacts too slowly to stay", "reacts too slowly to stay", "reacts too slowly to stay"], "rev-vdW-DF2": ["reacts too slowly to stay", "reacts too slowly to stay", "reacts too slowly to stay"], "optB88-vdW": ["reacts too slowly to stay", "reacts too slowly to stay", "reacts too slowly to stay"], "HSE06-D3(BJ)": ["reacts too slowly to stay", "reacts too slowly to stay", "reacts too slowly to stay"], "ωB97M-V": ["reacts too slowly to stay", "reacts too slowly to stay", "reacts too slowly to stay"]}}, "log10_of_the_precursor's_uptake_on_Ru(0001)_over_that_on_SiOCH": {"without the inhibitor": {"r²SCAN+rVV10": [13.9, 11.4, 9.7], "rev-vdW-DF2": [12.8, 10.5, 9.0], "optB88-vdW": [10.0, 8.2, 7.0], "spread": [3.9, 3.2, 2.7]}}, "at_250_C": {"the inhibitor": "By r²SCAN+rVV10, on Ru(0001) the inhibitor thins or decomposes, and on SiOCH it reacts too slowly to stay. On Ru(0001) heat breaks up a better-held molecule of the layer in very roughly 10^-6 s (C₄H₉S* → C₄H₉* + S*, +0.2 eV), though its fragments may rejoin. What that leaves can differ from the calculated gap.", "without the inhibitor": "By r²SCAN+rVV10, on Ru(0001) the precursor binds by 4.4 eV and stays, and is assumed to be taken up at every collision, which is an upper limit, as any barrier on its way in is left out. On Ru(0001) its bound state already has a bond far longer than in the gas, and so is partly reacted. On SiOCH the precursor is taken up by reacting (O–H* + Ru(EtCp)(NC₄H₄) → O–Ru(EtCp)* + pyrrole), at about 10^-7 s⁻¹. On SiOCH that reaction may have an easier way than the one that is given, so the rate may be too low. Its calculated uptake is at least tenfold faster on Ru(0001) by all 3 methods."}}, "run_times": {"about": "Measured hours of all the calculations that this pair draws on, most of which other records share. A card is a GPU.", "programs": ["dft", "dft", "PET-MAD-S 1.6.0", "dft-python", "simple-dftd3 1.7"], "r²SCAN+rVV10": {"core_hours": 2394.29}, "rev-vdW-DF2": {"core_hours": 269.82}, "optB88-vdW": {"core_hours": 357.37}, "HSE06-D3(BJ)": {"core_hours": 26.02, "card_hours": 0.04}, "ωB97M-V": {"core_hours": 106.27, "card_hours": 0.07}, "searches, and other runs": {"core_hours": 996.99, "card_hours": 0.3}}}